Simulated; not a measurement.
{"formula": "VNiPd2", "space_group": "I4/mmm", "property": "magnetic ground state among collinear orders", "method": {"name": "r²SCAN", "program": "dft", "known_error": "On metals of V to Ni other than oxides and halides in our tests, it told rightly whether a magnet has a net moment or is an antiferromagnet in 82 of 96, made strong magnets' net moments 14% too large on average, and gave moments to 13 of 22 that have no magnetic order. Its competing phases and elements may have used any of our builds. Put on one zero, their energies agreed within 0.13 meV per atom in nine of ten, but about one magnetic run in fifty ended in another state."}, "notes": ["The moments are spins alone, and a site's is that within a sphere whose radius is about 0.4 of its atom's shortest bond.", "Plain r²SCAN's moments in the antiferromagnetic metals that we tested were about right where the measured ones are large, but 1 to 2 μB too high where those are about 2 μB or less. Plain r²SCAN also gives moments, small or large, to many metals that have no magnetic order."], "caution": "Some of these results are doubtful; see the notes after them.", "values": {"magnetic_order": "antiferromagnetic", "kind_of_order_is_decided_in_this_method": true, "net_moment_μB_per_formula_unit": 0.0, "site_moments_μB": {"V": [1.29, -1.29], "Ni": [0.3, -0.3]}, "list_of_orders": [{"order": "the ground state's order (spins opposed in all of the V–V pairs at 3.77 Å, half at 4.60 Å and none at 5.33 Å)", "energy_meV_per_magnetic_atom": -46}, {"order": "spins opposed in none of the V–V pairs at 3.77 Å, all at 4.60 Å and none at 5.33 Å (1.0 μB on V)", "energy_meV_per_magnetic_atom": -27}, {"order": "spins opposed in half of the V–V pairs at 3.77 Å, 3/4 at 4.60 Å and half at 5.33 Å", "energy_meV_per_magnetic_atom": -16.5}, {"order": "spins opposed in half of the V–V pairs at 3.77 Å, half at 4.60 Å and half at 5.33 Å", "energy_meV_per_magnetic_atom": -1.4}, {"order": "parallel spins on V with Ni opposed (0.9 μB on V)", "energy_meV_per_magnetic_atom": 0}]}, "structure": {"cell": {"a": 3.771, "c": 7.507}, "sites": [["V", "2a", 0, 0, 0], ["Ni", "2b", 0, 0, 0.5], ["Pd", "4d", 0, 0.5, 0.25]], "relaxed_in": "r²SCAN", "starting_structure": "a calculated one from the Alexandria database"}, "ground_state": {"method": "r²SCAN", "program": "dft", "energy_above_hull_meV_per_atom": 54}, "notes_on_the_results": {"notes": ["By their coarse meshes of k-points, the list's energies can be several meV off.", "The crystal's relaxation began in space group Cmcm with 8 atoms in the primitive cell, and ended within 0.03 Å of the higher symmetry of space group I4/mmm.", "Spins are opposed in all of the V–V pairs at 3.77 Å and in half at 4.60 Å. The spins form alternating (110) layers, 2.7 Å apart.", "This is the lowest state found from ten collinear starts. The list's distances and energies, per V, are from rougher runs with fewer k-points, on the structure relaxed from parallel spins. With the two compared states relaxed and with the full k-points, this state lies 43 meV per V below the state whose large V spins are parallel. The list leaves out further states, from +4.1 up."]}}